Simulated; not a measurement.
{"formula": "Sc4SiS3", "space_group": "I4/mmm", "property": "orbital make-up of the electronic states", "method": {"name": "r²SCAN, with Löwdin's projections of the states", "program": "our DFT code", "known_error": "In our tests on 61 crystals, our DFT code and VASP agreed within 0.05 eV on a centre and 1 point on a share nine times in ten, but another choice of orbitals often changes a share by 10 to 60% of itself, and typically moves a centre by 0.1 eV, or by 0.3 for an early metal's d and 0.7 for a metal's p."}, "notes": ["Our DFT code projects the states on free atoms' orbitals, made orthogonal by Löwdin's method, and our own script averages over energy, so counts and shares are approximate.", "A shell's centre is the mean energy of the middle 80% of its filled states, over all its element's atoms, and its marks are the means around their 10% and 90% points. Its count includes its share of the bonds, so a formally empty shell has one too.", "Energies are from the Fermi level, and states are counted down to −17 eV. A shell may have gaps between its marks, so its centre is a mean and needn't be a level. Weight in a distant band can pull a mark far out, and the centre too.", "Densities of states are of both spins, and are converged to about 5%, except beside narrow peaks and in dips. Those at the Fermi level are averaged over about 0.1 eV, so beside a steep edge they take in its tail.", "The rest of the states lies in shells that aren't named, such as most elements' outer s, or in no orbital, as between the atoms. Most metals' empty p shells aren't projected on, so their neighbours' counts and shares take in part of that weight.", "The d shell of Sc is wide enough to take in part of the neighbours' states, so its weight in the filled states and at the Fermi level can be too high."], "structure": {"cell": {"a": 5.274, "c": 10.594}, "sites": [["Sc", "4c", 0, 0.5, 0], ["Sc", "4e", 0, 0, 0.2463], ["Si", "2a", 0, 0, 0], ["S", "2b", 0, 0, 0.5], ["S", "4d", 0, 0.5, 0.25]], "relaxed_in": "r²SCAN", "starting_structure": "a calculated one from the Alexandria database"}, "values": {"filled_shells": {"Sc 3d": {"electrons_per_atom": 1.9, "centre_eV": -3.39, "lower_mark_eV": null, "upper_mark_eV": -0.4}, "Si 3p": {"electrons_per_atom": 3.4, "centre_eV": -2.34, "lower_mark_eV": -4.8, "upper_mark_eV": -1.5}, "S 3p": {"electrons_per_atom": 4.8, "centre_eV": -5.29, "lower_mark_eV": -6.4, "upper_mark_eV": -4.2}}, "states_at_the_fermi_level_per_eV_per_atom": 0.37, "mean_states_per_eV_per_atom_in_ranges_from_the_fermi_level": {"−1.5 to 0 eV": 0.19, "−0.3 to 0 eV": 0.32, "0 to 0.3 eV": 0.42, "0 to 1.5 eV": 0.76}, "shares_at_the_fermi_level_percent": {"Sc 3d": 83, "S 3p": 5, "Si 3p": 4, "the rest": 7}, "states_at_the_fermi_level_per_eV_per_atom_of_its_element": {"Sc 3d": 0.61, "Si 3p": 0.13, "S 3p": 0.053}}, "ground_state": {"method": "r²SCAN", "program": "our DFT code", "energy_above_hull_meV_per_atom": 0, "magnetic_order": "none"}, "notes_on_the_results": {"notes": ["Part of Sc 3d lies far down, among the s bands, which pull its lower mark down to −8.6 eV, so that isn't given as a value.", "Within 1.5 eV of the Fermi level the density of states, per eV and atom and averaged over about 0.1 eV, is highest (1.27) at +1.40 eV. Within 1.5 eV of the Fermi level it is lowest (0.091) at −1.30 eV."]}, "run_times": {"this_property": ["Our DFT code, r²SCAN single point with density of states (8 atoms, 8×8×8 k-mesh, 14×14×14 k-mesh for the density of states): 17 s on 16 vCPUs (AMD EPYC)."]}}